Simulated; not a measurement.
{"formula": "Mn2CoIr9", "space_group": "P4/mmm", "property": "plasma frequency and Fermi velocity", "method": {"name": "r²SCAN", "program": "The DFT code and BoltzTraP2 26.3.1", "known_error": "In our tests on 28 metals, its plasma frequencies missed the measured ones by 13% in the median and were mostly too high, most of all in the magnets Fe and FeSn, at 1.7 and 2.6 times the measured."}, "notes": ["BoltzTraP2 interpolated the bands from 2825 irreducible k-points. The sums over the Fermi surface are at 300 K, without spin–orbit coupling. The plasma frequency is Drude's, unscreened. All electrons are taken to have one mean free path λ, which isn't calculated. Correlations that make electrons heavier are left out.", "These are the figures of the magnetic order that is given, and can change much with that order.", "The remaining notes are on the crystal's structure and ground state.", "r²SCAN puts the magnetic metals Cr, Fe and Co too low in energy beside many of their compounds, so one that has been made can seem unstable, most of all where that element is among its competing phases.", "r²SCAN can give a metal moments that are too large, or that the real one lacks, and can choose the wrong order."], "structure": {"cell": {"a": 3.805, "c": 11.431}, "sites": [["Mn", "2g", 0, 0, 0.3314], ["Co", "1a", 0, 0, 0], ["Ir", "1c", 0.5, 0.5, 0], ["Ir", "2e", 0, 0.5, 0.5], ["Ir", "2h", 0.5, 0.5, 0.333], ["Ir", "4i", 0, 0.5, 0.1643]], "relaxed_in": "r²SCAN", "starting_structure": "a calculated one from the Alexandria database"}, "values": {"plasma_frequency_eV": 4.41, "rms_fermi_velocity_1e5_m_per_s": 3.36, "resistivity_times_mean_free_path_1e-16_ohm_m2": 9.74, "lowest_plasma_frequency_eV": 3.03, "highest_plasma_frequency_eV": 4.95, "resistivity_times_mean_free_path_along_best_axis_1e-16_ohm_m2": 7.79, "resistivity_times_mean_free_path_along_worst_axis_1e-16_ohm_m2": 19.5}, "ground_state": {"method": "r²SCAN", "program": "dft", "energy_above_hull_meV_per_atom": 30, "magnetic_order": "antiferromagnetic"}, "notes_on_the_results": {"notes": ["The plasma frequency is 4.95 eV in the ab plane and 3.03 along c, with a root mean square of 4.41. On their own k-mesh, these sums have 0.91 states per eV and atom at the Fermi level.", "The resistivity times λ is 7.79 × 10⁻¹⁶ Ω m² in the ab plane and 19.5 along c, with a harmonic mean of 9.74."]}, "run_times": {"this_property": ["r²SCAN single point with band energies, 32 runs (24 atoms, 324 k-points, spin-polarised): from 47 s (bands at 42 k-points) to 3.0 min (bands at 236 k-points) on 16 vCPUs (AMD EPYC), summing to 62 min.", "BoltzTraP2, band interpolation and Boltzmann transport, 6 runs (24 atoms, 54 bands): from 10 s (42 irreducible k-points) to 2.3 min (2,825 irreducible k-points) on 4 vCPUs (AMD EPYC), summing to 3.8 min.", "Together these used 17 vCPU-hours."]}}